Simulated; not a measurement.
{"material": "ScSi on CdS(0001)", "family": "semiconductors under one contact", "design": {"semiconductor": "CdS", "face": "(0001)", "contact": "ScSi"}, "name": "ScSi on CdS(0001)", "semiconductor": "CdS", "semiconductor_face": "(0001)", "contact": "ScSi", "contact_structure": "CrB type", "contact_space_group": "Cmcm", "spin": "none, so any magnetic order is left out", "terminating_element": null, "segregated_element": null, "method": "Periodic cells of alternating semiconductor and contact, each with two interfaces and its own orientation of the contact, which takes the strain. The learned potential PET-MAD chose each cell's endings and arrangement. Our DFT code then relaxed all but the semiconductor's middle in r²SCAN (PAW, 480 eV). A barrier joins r²SCAN's Fermi level to the bulk's HSE06 band edges through the electrostatic potential in that middle, with spin–orbit coupling in the valence edge. It is the named face's, and the interface energy is the mean of that face's and the opposite one's. The interface energy is against the bulk semiconductor and the strained contact, whose strain energy is the learned potential's, at the chemical potentials given, which are in the middle of any range that is left free, and against the pure element for any added atoms. That with no reservoir has each cell at the potentials that favour it least, of those that the two crystals allow. A relaxation has settled once its forces are under 0.12 eV/Å and the next step promises under 0.03 eV, or once they are under 0.35 eV/Å and two steps have gained under 0.03 eV.", "check_against_measurements": {"summary": "The calculated electron barriers were compared with 84 published values, for cleanly laid metals and a few silicides on 16 semiconductors, and their difference between two semiconductors under one contact was 0.42 eV off (root mean square), or 0.38 eV without two partly finished cases. Diamond, SiC, GaN and ZnO were then set aside, as their barriers had been 0.6 to 1.2 eV off in separate checks of changing the contact, and on the other eleven it was 0.30 eV off, against 0.58 eV for predicting none, with barriers that were 0.16 eV too low on average, and nearly 0.4 eV on ZnS, ZnTe and CdTe. The difference between two contacts on one III–V crystal was worse than predicting none, and so was that between two nitrides or other such compounds on Si or Ge. On Ge, counting a later comparison, six of the seven contacts that were calculated under 0.35 eV measure 0.49 to 0.60. The ordered alloys, InAs, GaSb, AlSb, AlP, BP, BAs, BeTe, CdSe, the polar faces of CdS, compound contacts on any of these but Si and Ge, hole barriers, interface energies and the effect of changing the face are unchecked.", "properties": {"electron barrier": {"bar": "missed, with an error in a change of 0.42 eV, against a bar of 0.40 and 1.50 for predicting no change, once two partly finished cases are counted", "least_change_taken_as_resolved": "0.45 eV"}}, "failed": {"a barrier's change between two contacts on one III–V crystal": "an error in a change of 0.22 eV, against a bar of 0.40 and 0.17 for predicting no change", "a barrier's change between two nitrides or other such compounds on Si or Ge": "an error in a change of 0.36 eV, against a bar of 0.40 and 0.26 for predicting no change"}}, "notes": ["on this polar face the barrier is rough, as the potential's slope in the semiconductor's middle is followed in a straight line to the face", "every interface is clean and at 0 K; the search lets the outer 3 to 4 Å of each crystal mix, which for a reactive metal can take up most or all of the contact, as that may be only 11 Å thick", "the search is short and can miss the lowest arrangement, and the barriers have no image lowering or band bending", "the k-mesh is shifted to leave out the zone's centre, so states at a band's very edge aren't sampled; a negative barrier means that the Fermi level lies in the band, and its size is rough", "VASP supplied the band edges' small steps from the k-mesh to the true extrema, and the spin–orbit shift", "the search could add or remove outer atoms, so the element that meets the contact needn't be the one that usually ends this face"], "caution": "Some of these results are doubtful; see the notes after them.", "electron_barrier_eV": -0.64, "hole_barrier_eV": 2.81, "hse06_band_gap_eV": 2.16, "interface_energy_J_per_m2": -1.21, "interface_energy_with_no_reservoir_J_per_m2": 0.25, "values_are": "means over the cells", "cells_without_a_result": 0, "barrier_standard_error_eV": 0.13, "barrier_standard_error_is": "from these cells' scatter", "chemical_potentials_against_the_elements_eV": {"Cd": -0.81, "S": -0.81, "Sc": -0.89, "Si": -0.89}, "cells": [{"contact_face": "(110)", "contact_strains_percent": [-1.4, -2.3], "area_angstrom2": 75.3, "formula": "Cd35S42Sc33Si24", "electron_barrier_eV": -0.51, "hole_barrier_eV": 2.68, "interface_energy_J_per_m2": -1.18, "rough_electron_barrier_at_the_opposite_face_eV": 0.07, "depth_of_the_deepest_atom_whose_bonding_differs_from_the_bulks_angstrom": 4.2, "k_mesh": [4, 4, 1], "largest_force_eV_per_angstrom": 0.069, "relaxation_settled": true, "thickest_mixed_layer_angstrom": 2.3, "contact_atoms": 57, "contact_atoms_over_3.6_angstrom_from_the_semiconductors": 36, "structure_from_the_learned_potential": {"lattice_angstrom": [[0.0, 7.223, 0.0], [-10.426, -3.612, 0.0], [2.146, -2.506, 39.266]], "species": ["Si", "Si", "Si", "Si", "Si", "Si", "Si", "Si", "Sc", "Sc", "Sc", "Sc", "Sc", "Sc", "Sc", "S", "S", "Cd", "S", "S", "S", "S", "Sc", "Cd", "Cd", "Cd", "Cd", "S", "S", "S", "S", "S", "Cd", "Cd", "Cd", "Cd", "Cd", "S", "S", "S", "S", "S", "Cd", "Cd", "Cd", "Cd", "Cd", "S", "S", "S", "S", "S", "Cd", "Cd", "Cd", "Cd", "Cd", "S", "S", "S", "S", "S", "Cd", "Cd", "Cd", "Cd", "Cd", "S", "S", "S", "S", "S", "Cd", "Cd", "Cd", "Cd", "Cd", "S", "S", "S", "S", "S", "Cd", "Cd", "Cd", "Cd", "Cd", "Sc", "S", "S", "S", "S", "S", "S", "Sc", "Sc", "Sc", "Sc", "Sc", "Sc", "Sc", "Sc", "Si", "Si", "Si", "Si", "Si", "Si", "Si", "Si", "Sc", "Sc", "Sc", "Sc", "Sc", "Sc", "Sc", "Sc", "Si", "Si", "Si", "Si", "Si", "Si", "Si", "Si", "Sc", "Sc", "Sc", "Sc", "Sc", "Sc", "Sc", "Sc"], "cartesian_positions_angstrom": [[-3.352, -0.465, -17.217], [-8.546, -0.455, -17.178], [-3.37, 3.167, -17.172], [-8.562, 3.161, -17.166], [-4.808, 4.974, -16.497], [-4.778, 1.334, -16.469], [-9.928, -2.246, -16.458], [-9.928, 1.343, -16.448], [-2.068, 1.361, -15.676], [-2.055, 4.963, -15.638], [-7.281, 1.318, -15.504], [-7.302, -2.212, -15.465], [-4.632, 3.194, -14.394], [-4.517, -0.525, -14.361], [-9.816, 3.155, -14.223], [-1.932, -0.394, -13.964], [-7.181, 3.129, -13.745], [-0.781, 3.114, -13.746], [-6.969, -0.398, -13.654], [-4.279, 4.861, -12.54], [-9.749, -2.186, -12.354], [-10.105, 1.426, -12.251], [-8.486, -0.255, -11.643], [-5.61, 2.781, -11.432], [-3.75, 0.752, -11.267], [-2.183, 5.143, -11.157], [-1.034, 0.41, -10.801], [-8.311, -0.035, -9.123], [-6.259, 3.565, -9.071], [-2.106, 3.628, -9.045], [-4.24, 0.003, -8.768], [-10.392, -3.585, -8.558], [-8.264, 2.361, -8.063], [-6.284, -1.28, -8.056], [-0.012, 2.513, -8.032], [-4.183, 2.441, -8.024], [-2.143, 5.999, -7.983], [-10.426, -1.204, -5.5], [-6.256, -1.204, -5.5], [-8.341, 2.408, -5.5], [-2.085, 6.019, -5.5], [-4.17, 2.408, -5.5], [-8.341, 0.0, -4.666], [-4.17, 0.0, -4.666], [-6.256, 3.612, -4.666], [0.0, 0.0, -4.666], [-2.085, 3.612, -4.666], [-8.341, 0.0, -2.112], [-4.17, 0.0, -2.112], [-6.256, 3.612, -2.112], [0.0, 0.0, -2.112], [-2.085, 3.612, -2.112], [-10.426, -1.204, -1.277], [-6.256, -1.204, -1.277], [-8.341, 2.408, -1.277], [-2.085, 6.019, -1.277], [-4.17, 2.408, -1.277], [-10.426, -1.204, 1.277], [-6.256, -1.204, 1.277], [-8.341, 2.408, 1.277], [-2.085, 6.019, 1.277], [-4.17, 2.408, 1.277], [-8.341, 0.0, 2.112], [-4.17, 0.0, 2.112], [-6.256, 3.612, 2.112], [0.0, 0.0, 2.112], [-2.085, 3.612, 2.112], [-8.341, 0.0, 4.666], [-4.17, 0.0, 4.666], [-6.256, 3.612, 4.666], [0.0, 0.0, 4.666], [-2.085, 3.612, 4.666], [-10.426, -1.204, 5.5], [-6.256, -1.204, 5.5], [-8.341, 2.408, 5.5], [-2.085, 6.019, 5.5], [-4.17, 2.408, 5.5], [-8.343, 2.549, 8.005], [-4.034, 2.423, 8.064], [-0.147, 2.371, 8.089], [-6.346, -1.184, 8.138], [-2.024, 5.948, 8.21], [-8.591, 0.155, 8.502], [-4.087, 0.017, 8.788], [-6.165, 3.432, 8.848], [-10.408, -3.58, 9.109], [-2.069, 3.591, 9.286], [-6.8, -1.169, 10.696], [-8.57, -2.943, 11.107], [-8.481, 0.636, 11.176], [-5.127, 0.641, 11.198], [-5.207, 4.204, 11.237], [-1.641, 2.539, 11.788], [-1.573, 6.094, 11.868], [-9.547, 2.468, 12.584], [-9.574, -1.15, 12.6], [-4.039, -1.163, 12.612], [-4.071, 2.442, 12.619], [-6.807, 0.588, 13.433], [-6.818, 4.305, 13.446], [-1.584, 0.666, 13.713], [-1.582, 4.285, 13.726], [-9.304, 0.66, 14.644], [-9.307, -2.956, 14.648], [-4.056, 0.644, 14.661], [-4.063, 4.255, 14.662], [-5.576, 2.45, 15.101], [-5.554, -1.159, 15.149], [-0.312, 2.466, 15.305], [-0.302, 6.08, 15.312], [-8.015, 2.459, 16.262], [-2.826, 6.065, 16.316], [-8.017, -1.15, 16.266], [-2.829, 2.453, 16.314], [-0.14, 4.267, 17.346], [-5.366, 4.254, 17.266], [-0.14, 0.658, 17.343], [-5.365, 0.654, 17.268], [-2.653, 4.262, 18.389], [-7.847, 4.265, 18.357], [-2.656, 0.648, 18.387], [-7.847, 0.655, 18.362], [-4.107, 2.455, 18.966], [-9.297, 2.462, 18.972], [-4.109, -1.154, 18.964], [-9.295, -1.151, 18.969], [-6.595, 2.46, 20.024], [-1.384, 6.075, 20.033], [-6.595, -1.154, 20.025], [-1.386, 2.448, 20.022], [-9.102, 0.65, 21.054], [-3.911, 4.267, 21.06], [-9.114, -2.952, 21.045], [-3.912, 0.646, 21.074]]}, "structure_relaxed_in_r2scan": {"lattice_angstrom": [[0.0, 7.223, 0.0], [-10.426, -3.612, 0.0], [2.128, -2.516, 39.303]], "species": ["Si", "Si", "Si", "Si", "Si", "Si", "Si", "Si", "Sc", "Sc", "Sc", "Sc", "Sc", "Sc", "Sc", "S", "S", "Cd", "S", "S", "S", "S", "Sc", "Cd", "Cd", "Cd", "Cd", "S", "S", "S", "S", "S", "Cd", "Cd", "Cd", "Cd", "Cd", "S", "S", "S", "S", "S", "Cd", "Cd", "Cd", "Cd", "Cd", "S", "S", "S", "S", "S", "Cd", "Cd", "Cd", "Cd", "Cd", "S", "S", "S", "S", "S", "Cd", "Cd", "Cd", "Cd", "Cd", "S", "S", "S", "S", "S", "Cd", "Cd", "Cd", "Cd", "Cd", "S", "S", "S", "S", "S", "Cd", "Cd", "Cd", "Cd", "Cd", "Sc", "S", "S", "S", "S", "S", "S", "Sc", "Sc", "Sc", "Sc", "Sc", "Sc", "Sc", "Sc", "Si", "Si", "Si", "Si", "Si", "Si", "Si", "Si", "Sc", "Sc", "Sc", "Sc", "Sc", "Sc", "Sc", "Sc", "Si", "Si", "Si", "Si", "Si", "Si", "Si", "Si", "Sc", "Sc", "Sc", "Sc", "Sc", "Sc", "Sc", "Sc"], "cartesian_positions_angstrom": [[-3.333, -0.448, -17.236], [-8.54, -0.44, -17.208], [-3.342, 3.178, -17.189], [-8.549, 3.174, -17.182], [-4.809, 4.983, -16.509], [-4.772, 1.355, -16.48], [-9.93, -2.224, -16.456], [-9.937, 1.346, -16.443], [-2.063, 1.353, -15.697], [-2.059, 5.002, -15.659], [-7.282, 1.326, -15.521], [-7.293, -2.195, -15.483], [-4.589, 3.233, -14.426], [-4.522, -0.522, -14.41], [-9.81, 3.168, -14.248], [-1.944, -0.378, -13.938], [-7.163, 3.135, -13.753], [-0.857, 3.119, -13.694], [-6.963, -0.387, -13.658], [-4.324, 4.916, -12.48], [-9.727, -2.159, -12.338], [-10.102, 1.462, -12.193], [-8.468, -0.229, -11.663], [-5.629, 2.796, -11.489], [-3.823, 0.661, -11.315], [-2.158, 5.032, -11.208], [-1.059, 0.386, -10.885], [-8.308, -0.04, -9.107], [-6.247, 3.562, -9.058], [-2.096, 3.627, -9.007], [-4.236, -0.023, -8.749], [-10.388, -3.598, -8.586], [-8.261, 2.356, -8.092], [-6.292, -1.289, -8.072], [0.006, 2.493, -8.056], [-4.186, 2.423, -8.049], [-2.126, 6.01, -8.0], [-10.426, -1.204, -5.5], [-6.256, -1.204, -5.5], [-8.341, 2.408, -5.5], [-2.085, 6.019, -5.5], [-4.17, 2.408, -5.5], [-8.341, 0.0, -4.666], [-4.17, 0.0, -4.666], [-6.256, 3.612, -4.666], [0.0, 0.0, -4.666], [-2.085, 3.612, -4.666], [-8.341, 0.0, -2.112], [-4.17, 0.0, -2.112], [-6.256, 3.612, -2.112], [0.0, 0.0, -2.112], [-2.085, 3.612, -2.112], [-10.426, -1.204, -1.277], [-6.256, -1.204, -1.277], [-8.341, 2.408, -1.277], [-2.085, 6.019, -1.277], [-4.17, 2.408, -1.277], [-10.426, -1.204, 1.277], [-6.256, -1.204, 1.277], [-8.341, 2.408, 1.277], [-2.085, 6.019, 1.277], [-4.17, 2.408, 1.277], [-8.341, 0.0, 2.112], [-4.17, 0.0, 2.112], [-6.256, 3.612, 2.112], [0.0, 0.0, 2.112], [-2.085, 3.612, 2.112], [-8.341, 0.0, 4.666], [-4.17, 0.0, 4.666], [-6.256, 3.612, 4.666], [0.0, 0.0, 4.666], [-2.085, 3.612, 4.666], [-10.426, -1.204, 5.5], [-6.256, -1.204, 5.5], [-8.341, 2.408, 5.5], [-2.085, 6.019, 5.5], [-4.17, 2.408, 5.5], [-8.357, 2.556, 7.985], [-4.04, 2.429, 8.041], [-0.141, 2.344, 8.077], [-6.358, -1.186, 8.112], [-2.031, 5.947, 8.184], [-8.608, 0.161, 8.541], [-4.106, 0.011, 8.784], [-6.18, 3.429, 8.883], [-10.418, -3.607, 9.211], [-2.063, 3.583, 9.296], [-6.79, -1.163, 10.687], [-8.548, -2.934, 11.102], [-8.474, 0.647, 11.163], [-5.103, 0.64, 11.171], [-5.187, 4.207, 11.218], [-1.626, 2.544, 11.769], [-1.571, 6.097, 11.831], [-9.553, 2.468, 12.572], [-9.548, -1.139, 12.597], [-4.053, -1.16, 12.614], [-4.079, 2.446, 12.608], [-6.787, 0.553, 13.422], [-6.794, 4.337, 13.436], [-1.568, 0.662, 13.682], [-1.567, 4.29, 13.704], [-9.288, 0.662, 14.623], [-9.301, -2.954, 14.627], [-4.052, 0.649, 14.641], [-4.059, 4.254, 14.64], [-5.592, 2.452, 15.087], [-5.549, -1.157, 15.159], [-0.328, 2.469, 15.3], [-0.309, 6.082, 15.307], [-8.029, 2.464, 16.249], [-2.834, 6.072, 16.308], [-8.028, -1.147, 16.257], [-2.838, 2.461, 16.305], [-0.128, 4.269, 17.333], [-5.357, 4.248, 17.258], [-0.128, 0.658, 17.337], [-5.355, 0.663, 17.258], [-2.637, 4.265, 18.385], [-7.847, 4.264, 18.345], [-2.64, 0.653, 18.382], [-7.846, 0.659, 18.348], [-4.114, 2.459, 18.961], [-9.312, 2.46, 18.99], [-4.114, -1.153, 18.964], [-9.307, -1.147, 18.985], [-6.592, 2.464, 20.029], [-1.395, 6.08, 20.042], [-6.595, -1.152, 20.03], [-1.398, 2.451, 20.037], [-9.094, 0.652, 21.058], [-3.902, 4.267, 21.069], [-9.112, -2.954, 21.039], [-3.906, 0.65, 21.082]]}}, {"contact_face": "(010)", "contact_strains_percent": [4.5, -1.4], "area_angstrom2": 60.2, "formula": "Cd28S35Sc22Si16", "electron_barrier_eV": -0.77, "hole_barrier_eV": 2.94, "interface_energy_J_per_m2": -1.25, "rough_electron_barrier_at_the_opposite_face_eV": 0.55, "depth_of_the_deepest_atom_whose_bonding_differs_from_the_bulks_angstrom": 6.8, "k_mesh": [4, 4, 1], "largest_force_eV_per_angstrom": 0.092, "relaxation_settled": true, "thickest_mixed_layer_angstrom": 1.4, "contact_atoms": 38, "contact_atoms_over_3.6_angstrom_from_the_semiconductors": 23, "structure_from_the_learned_potential": {"lattice_angstrom": [[8.341, 0.0, 0.0], [-4.17, 7.223, 0.0], [0.746, 0.112, 38.967]], "species": ["Si", "Si", "Si", "Si", "Sc", "Sc", "Sc", "Sc", "Sc", "Sc", "Sc", "S", "S", "S", "S", "Cd", "S", "Cd", "Cd", "Cd", "S", "S", "S", "S", "Cd", "Cd", "Cd", "Cd", "S", "S", "S", "S", "Cd", "Cd", "Cd", "Cd", "S", "S", "S", "S", "Cd", "Cd", "Cd", "Cd", "S", "S", "S", "S", "Cd", "Cd", "Cd", "Cd", "S", "S", "S", "S", "Cd", "Cd", "Cd", "Cd", "S", "S", "S", "Cd", "Cd", "Cd", "Cd", "S", "S", "S", "S", "Sc", "S", "S", "Sc", "Sc", "S", "Sc", "Sc", "Sc", "Sc", "Si", "Si", "Si", "Si", "Si", "Si", "Si", "Si", "Sc", "Sc", "Sc", "Sc", "Sc", "Sc", "Sc", "Sc", "Si", "Si", "Si", "Si"], "cartesian_positions_angstrom": [[-1.907, 6.4, -16.868], [5.371, 0.975, -16.832], [0.17, 2.798, -16.808], [3.313, 4.612, -16.792], [2.765, 1.889, -16.32], [5.919, 3.696, -16.297], [3.833, 7.317, -16.287], [0.676, 5.492, -16.271], [5.282, 0.944, -14.161], [3.402, 4.623, -13.981], [0.196, 2.795, -13.867], [2.814, 2.05, -13.847], [7.75, 0.178, -13.782], [5.93, 3.416, -13.787], [0.845, 5.437, -13.721], [-0.811, 6.247, -11.414], [0.28, 2.751, -11.469], [0.767, 0.24, -11.34], [5.205, 4.502, -11.306], [2.567, 3.822, -11.068], [0.026, 7.152, -9.072], [6.158, 3.67, -9.012], [4.176, 7.231, -8.885], [2.128, 3.599, -8.588], [-0.087, 2.448, -8.114], [4.242, 2.31, -8.039], [2.081, 6.062, -8.03], [-2.068, 6.03, -8.01], [2.085, 6.019, -5.5], [4.17, 2.408, -5.5], [-2.085, 6.019, -5.5], [0.0, 2.408, -5.5], [0.0, 0.0, -4.666], [-2.085, 3.612, -4.666], [4.17, 0.0, -4.666], [2.085, 3.612, -4.666], [0.0, 0.0, -2.112], [-2.085, 3.612, -2.112], [4.17, 0.0, -2.112], [2.085, 3.612, -2.112], [2.085, 6.019, -1.277], [4.17, 2.408, -1.277], [-2.085, 6.019, -1.277], [0.0, 2.408, -1.277], [2.085, 6.019, 1.277], [4.17, 2.408, 1.277], [-2.085, 6.019, 1.277], [0.0, 2.408, 1.277], [0.0, 0.0, 2.112], [-2.085, 3.612, 2.112], [4.17, 0.0, 2.112], [2.085, 3.612, 2.112], [0.0, 0.0, 4.666], [-2.085, 3.612, 4.666], [4.17, 0.0, 4.666], [2.085, 3.612, 4.666], [2.085, 6.019, 5.5], [4.17, 2.408, 5.5], [-2.085, 6.019, 5.5], [0.0, 2.408, 5.5], [4.187, 2.399, 8.027], [-2.085, 6.058, 8.075], [0.052, 2.364, 8.076], [-2.047, 3.614, 8.225], [2.128, 3.463, 9.273], [4.069, 0.086, 9.272], [0.17, 0.078, 9.364], [2.081, 6.002, 9.837], [2.207, 1.262, 10.608], [5.822, 1.335, 12.477], [4.082, 4.351, 12.482], [1.638, 5.743, 12.571], [0.823, 3.363, 12.579], [-0.836, 6.229, 12.582], [3.322, 1.897, 12.733], [-1.704, 3.816, 12.882], [0.415, 0.247, 13.92], [6.213, 1.093, 15.0], [4.073, 4.783, 15.006], [0.869, 2.833, 15.039], [-1.25, 6.518, 15.042], [1.453, 5.626, 15.535], [-1.702, 3.803, 15.572], [3.513, 2.001, 15.557], [0.397, 0.196, 16.05], [2.897, 6.458, 17.262], [5.075, 2.897, 17.166], [2.058, 1.158, 17.274], [-0.118, 4.716, 17.16], [-0.666, 2.026, 17.817], [-2.726, 5.58, 17.805], [2.48, 3.811, 17.795], [4.568, 0.196, 17.77], [3.002, 6.517, 19.973], [5.088, 2.904, 19.937], [1.957, 1.102, 19.973], [-0.122, 4.708, 19.938], [-0.641, 2.007, 20.553], [-2.733, 5.612, 20.543], [2.481, 3.816, 20.561], [4.564, 0.19, 20.52]]}, "structure_relaxed_in_r2scan": {"lattice_angstrom": [[8.341, 0.0, 0.0], [-4.17, 7.223, 0.0], [0.744, 0.118, 38.957]], "species": ["Si", "Si", "Si", "Si", "Sc", "Sc", "Sc", "Sc", "Sc", "Sc", "Sc", "S", "S", "S", "S", "Cd", "S", "Cd", "Cd", "Cd", "S", "S", "S", "S", "Cd", "Cd", "Cd", "Cd", "S", "S", "S", "S", "Cd", "Cd", "Cd", "Cd", "S", "S", "S", "S", "Cd", "Cd", "Cd", "Cd", "S", "S", "S", "S", "Cd", "Cd", "Cd", "Cd", "S", "S", "S", "S", "Cd", "Cd", "Cd", "Cd", "S", "S", "S", "Cd", "Cd", "Cd", "Cd", "S", "S", "S", "S", "Sc", "S", "S", "Sc", "Sc", "S", "Sc", "Sc", "Sc", "Sc", "Si", "Si", "Si", "Si", "Si", "Si", "Si", "Si", "Sc", "Sc", "Sc", "Sc", "Sc", "Sc", "Sc", "Sc", "Si", "Si", "Si", "Si"], "cartesian_positions_angstrom": [[-1.908, 6.399, -16.818], [5.366, 0.964, -16.795], [0.173, 2.794, -16.775], [3.315, 4.612, -16.76], [2.764, 1.887, -16.313], [5.924, 3.7, -16.308], [3.845, 7.314, -16.291], [0.67, 5.488, -16.268], [5.284, 0.948, -14.13], [3.43, 4.613, -14.01], [0.195, 2.78, -13.908], [2.838, 2.043, -13.828], [7.765, 0.182, -13.782], [5.942, 3.434, -13.791], [0.855, 5.44, -13.703], [-0.812, 6.246, -11.546], [0.236, 2.739, -11.45], [0.778, 0.248, -11.378], [5.178, 4.478, -11.273], [2.507, 3.8, -11.12], [0.02, 7.158, -9.094], [6.149, 3.676, -8.97], [4.177, 7.229, -8.888], [2.127, 3.609, -8.589], [-0.08, 2.449, -8.15], [4.222, 2.301, -8.047], [2.076, 6.072, -8.046], [-2.058, 6.056, -8.024], [2.085, 6.019, -5.5], [4.17, 2.408, -5.5], [-2.085, 6.019, -5.5], [0.0, 2.408, -5.5], [0.0, 0.0, -4.666], [-2.085, 3.612, -4.666], [4.17, 0.0, -4.666], [2.085, 3.612, -4.666], [0.0, 0.0, -2.112], [-2.085, 3.612, -2.112], [4.17, 0.0, -2.112], [2.085, 3.612, -2.112], [2.085, 6.019, -1.277], [4.17, 2.408, -1.277], [-2.085, 6.019, -1.277], [0.0, 2.408, -1.277], [2.085, 6.019, 1.277], [4.17, 2.408, 1.277], [-2.085, 6.019, 1.277], [0.0, 2.408, 1.277], [0.0, 0.0, 2.112], [-2.085, 3.612, 2.112], [4.17, 0.0, 2.112], [2.085, 3.612, 2.112], [0.0, 0.0, 4.666], [-2.085, 3.612, 4.666], [4.17, 0.0, 4.666], [2.085, 3.612, 4.666], [2.085, 6.019, 5.5], [4.17, 2.408, 5.5], [-2.085, 6.019, 5.5], [0.0, 2.408, 5.5], [4.189, 2.406, 8.017], [-2.084, 6.063, 8.069], [0.049, 2.369, 8.067], [-2.047, 3.62, 8.232], [2.125, 3.478, 9.25], [4.087, 0.082, 9.257], [0.157, 0.078, 9.346], [2.082, 6.001, 9.857], [2.215, 1.269, 10.568], [5.828, 1.318, 12.492], [4.071, 4.344, 12.505], [1.644, 5.756, 12.552], [0.829, 3.359, 12.607], [-0.83, 6.232, 12.603], [3.326, 1.874, 12.707], [-1.704, 3.807, 12.883], [0.416, 0.218, 13.903], [6.228, 1.084, 15.028], [4.072, 4.805, 15.029], [0.871, 2.821, 15.065], [-1.276, 6.53, 15.069], [1.452, 5.634, 15.549], [-1.702, 3.804, 15.567], [3.512, 1.995, 15.559], [0.388, 0.198, 16.043], [2.907, 6.466, 17.301], [5.073, 2.898, 17.194], [2.045, 1.15, 17.301], [-0.124, 4.719, 17.179], [-0.684, 2.035, 17.787], [-2.729, 5.566, 17.782], [2.488, 3.816, 17.778], [4.572, 0.203, 17.755], [2.997, 6.513, 20.025], [5.076, 2.904, 19.994], [1.964, 1.106, 20.007], [-0.119, 4.719, 19.973], [-0.646, 2.003, 20.545], [-2.729, 5.619, 20.533], [2.479, 3.819, 20.549], [4.557, 0.191, 20.515]]}}], "notes_on_the_results": {"notes": ["in cells 1 and 2 the two interfaces together are rich in the semiconductor's anions, as the search could choose among a face's endings and add atoms; a real contact with fewer to draw on could have another barrier", "at electron barriers under 0.18 eV the Fermi level is inside r²SCAN's own conduction band, whose electrons may hold the barrier up", "in 1 of its 2 cells the two crystals have mixed, so the interface isn't abrupt: the barrier there is that of the mixed layer found, and not of the contact's own crystal and face, and the interface energy includes the heat of that reaction, as far as this thin cell and short search let it go", "the search could add or remove atoms at the chemical potentials given, as if from a reservoir, and the interface energy includes what that gained; had the two crystals been their only source, with pure elements left over, the same cells would give 0.25 J/m², or less if those elements reacted in turn", "the calculated gap is 0.2 to 0.4 eV narrower than the measured one"]}, "run_times": ["structure search with the learned potential PET-MAD, 2 runs (101 to 134 atoms): 433 to 517 s each on 16 vCPUs (Intel Xeon).", "r²SCAN relaxation in our DFT code, 2 runs (101 to 134 atoms): 83 to 207 s each on 16 vCPUs (AMD EPYC).", "r²SCAN single point in our DFT code (134 atoms): 986 s on 16 vCPUs (Intel Xeon).", "r²SCAN single point in our DFT code (101 atoms): 172 s on 16 vCPUs (AMD EPYC)."]}